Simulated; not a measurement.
{"subject": "Diffusion of one Re adatom on Al(111)", "series": ["Adatoms on Al(111), in which the adatom changes", "Re adatoms on metals' close-packed faces, in which the substrate's metal changes"], "substrate": "The cell has Al₆₄ and one adatom, in 11.28 × 11.28 Å at 60°, and is 22.4 Å high. It was cut from the fcc crystal (a = 3.990 Å in r²SCAN+rVV10), with close-packed rows along x, and its lowest 32 atoms are held. The clean slab was relaxed in each semilocal method, also from one random shake, which found nothing lower by over 0.02 eV. No other reconstruction was tried, whatever the real face does.", "method": {"r²SCAN+rVV10": "Plane-wave PAW in our DFT code, with a cutoff of 450 eV (the middle of a smooth one), 3 × 3 k-points centred on Γ, Gaussian smearing of 0.15 eV extrapolated to zero, and a dipole correction. Spin is collinear, with a free moment. Each site and saddle is converged to 0.03 eV/Å on DFT's own forces, and each saddle's DFT curvature along its path is negative or nearly zero, unless a doubt says otherwise. Forces had an SCF tolerance of 1e-6 eV an atom, which is looser than the default. Each energy had the default, and the program's search for lower electronic states.", "PBEsol": "Converged in the same way at its own lattice constant (+0.6%), with a cutoff of 420 eV. Its points began at r²SCAN+rVV10's, and it had no search of its own for other sites or paths.", "RPBE": "Converged in the same way at its own lattice constant (+1.9%), with a cutoff of 420 eV. Its points began at r²SCAN+rVV10's, and it had no search of its own for other sites or paths.", "search": "The learned potential PET-MAD-S v1.6.0, corrected to this case's 39 r²SCAN+rVV10 points, proposed the structures. From 6 unlike places it found 4 sites and traced 6 paths between sites, and 6 exchanges with one surface atom, of which DFT followed the lowest if it came within about 0.6 eV of the hops. Every energy here is DFT's, but which sites a saddle joins, and the stability of each point in other directions, rest on that corrected potential.", "left_out": "The energies have no zero-point or thermal part, and no spin–orbit coupling. The cell is neutral, and the surface has no defects but those named."}, "known_errors": ["Against 87 measured barriers on flat faces, mostly of metals, r²SCAN+rVV10's median error is 26% (0.08 eV), more often too high than too low, which misses our mark of 20%. Between cases that share an adatom or a substrate and differ by over 0.1 eV, it has the right order in 169 of 186 pairs, with a mean error of 47% of the mean difference. The measurements have errors too, and those of different laboratories sometimes differ severalfold. On the 67 that all three have, the median errors are 25% in r²SCAN+rVV10, 26% in PBEsol and 19% in RPBE.", "Against 26 measured adsorption energies of metal atoms, nearly all on metals, r²SCAN+rVV10's median error is 26% (0.53 eV; always guessing the measured median gives 15%), and it binds too strongly in 21. That misses our mark of 10%.", "A harder search from other starts, begun on another potential, was made for 24 random cases of this sort. It changed none of 31 barriers by over 0.03 eV, and 2 more had a value in only one of the searches. Rearranged structures are only met by chance, and it met one over 0.1 eV below the usual search's lowest in 1 of those cases. In one its lowest site was 1.6 eV (20%) higher.", "In 15 random cases on flat metals, two more layers with a finer k-mesh and more vacuum changed barriers by a mean of 0.01 eV (2% of their mean size) and at most 0.03 eV, and adsorption energies by a mean of 0.04 eV (1% or less of their mean size) and at most 0.14 eV. In 1 case the larger cell gave no barrier. In one more the two cells' lowest sites were unlike structures, 2.8 eV apart.", "In 11 random cases on flat metals, a wider cell changed barriers by a mean of 0.01 eV (3% of their mean size) and at most 0.07 eV, and adsorption energies by a mean of 0.04 eV (1% of their mean size) and at most 0.11 eV. In one more the two cells' lowest sites were unlike structures, 1.1 eV apart."], "meanings": "An adsorption energy is from the clean slab and the free atom, and is negative where the atom binds. A barrier for hopping is the highest saddle on the lowest route that was found from the adatom's lowest site to a copy of it, less that site's energy. A structure counts as rearranged, and not as a site, if an atom of the slab has left its place, or if the adatom lies over 2 Å below where it would touch the slab from above (by covalent radii). In an exchange the adatom takes a surface atom's place, and that atom becomes the adatom. Its barrier also counts from the lowest site.", "doubts": ["Some of these results are doubtful; see the notes after them."], "energies_eV": {"barrier for hopping, in the easiest direction": {"r²SCAN+rVV10": 0.28, "PBEsol": 0.232, "RPBE": 0.256}, "barrier for exchange with a surface atom": {"r²SCAN+rVV10": 0.1, "PBEsol": 0.074, "RPBE": 0.09}, "adsorption energy": {"r²SCAN+rVV10": -4.12, "PBEsol": -5.088, "RPBE": -3.848}, "energy after an exchange, from the adatom's lowest site": {"r²SCAN+rVV10": -3.245}, "adsorption energy in the rearranged structure": {"r²SCAN+rVV10": -7.177}}, "agreement_between_methods": ["The barrier for hopping spans 0.048 eV among these 3 methods, or 19% of their mean size.", "The adsorption energy spans 1.240 eV among these 3 methods, or 28% of their mean size.", "Of the easiest hop and exchange, exchange is lower in r²SCAN+rVV10, PBEsol and RPBE.", "They agree on the sign of each energy that more than one of them gives."], "second_code": "r²SCAN+rVV10 single points in VASP, on our DFT code's structures in that functional, at 600 eV and with its own PAW datasets, put the barrier for hopping in the easiest direction at 0.293 eV. That is +0.013 eV (+5%) from our DFT code's, and VASP's largest force on a free atom is 0.15 eV/Å.", "rates_per_second": {"about": "At 25, 100, 250 and 400 °C, for crossing one copy of that saddle from the site that its barrier counts from, by transition-state theory with no tunnelling or recrossing. The prefactors haven't been checked against measurements, and an error of 0.1 eV in a barrier changes a rate 49-fold at 25 °C and 5.6-fold at 400 °C.", "hopping, in the easiest direction": {"prefactor": "6.2e12, 7.8e12, 1.1e13, 1.4e13 (assumed to be kT/h, so these rates may be tenfold off or more)", "r²SCAN+rVV10": "1.1e8, 1.3e9, 2.2e10, 1.1e11", "PBEsol": "7.4e8, 5.7e9, 6.3e10, 2.6e11", "RPBE": "2.9e8, 2.7e9, 3.7e10, 1.7e11", "fastest_over_slowest": "6.5, 4.4, 2.9, 2.3"}, "exchange with a surface atom": {"prefactor": "6.2e12, 7.8e12, 1.1e13, 1.4e13 (assumed to be kT/h, so these rates may be tenfold off or more)", "note": "The barrier is under 3 kT from 25 °C in PBEsol, and from 100 °C in RPBE, and from 250 °C in r²SCAN+rVV10. The motion is then no longer by separate hops, and the rate is only a scale.", "r²SCAN+rVV10": "1.3e11, 3.5e11, 1.2e12, 2.5e12", "PBEsol": "3.5e11, 7.8e11, 2.1e12, 3.9e12", "RPBE": "1.9e11, 4.7e11, 1.5e12, 3.0e12", "fastest_over_slowest": "2.8, 2.2, 1.8, 1.6"}}, "routes_in_r²SCAN+rVV10": {"barrier for hopping, in the easiest direction": "Routes of this height span the whole plane. On the corrected potential one of them has 4 moves, of 0.6, 0.6, 0.9 and 0.9 Å, and advances by (1.4, 2.5) Å.", "barrier for exchange with a surface atom": "On the corrected potential the Al atom that is pushed out ends 2.4 Å from where the adatom was."}, "sites_and_saddles_in_r²SCAN+rVV10": {"lowest site": {"place": "a bridge", "nearest_neighbours_A": "2 Al at 2.37, 1 Al at 2.53, 1 Al at 2.61", "height_over_the_clean_slab's_outermost_atom_A": 1.56, "most_displaced_atom_of_the_slab": "Al, by 0.44 Å", "adatom's_Hirshfeld_moment_muB": 1.22, "cell's_moment_muB": 1.22, "change_in_the_work_function_eV": -0.1, "atoms_around_the_adatom_A": "Re 0.00 0.00 0.00; Al 1.70 0.16 -1.64; Al -1.70 0.16 -1.64; Al 0.00 -2.14 -1.36; Al 0.00 2.30 -1.24; Al 0.00 -0.64 -3.86; Al 2.90 -2.35 -1.54; Al -2.90 -2.35 -1.54"}, "saddle of the hop": {"energy_over_the_lowest_site_eV": 0.28, "place": "0.6 Å from an fcc hollow (above no atom of the second layer)", "nearest_neighbours_A": "1 Al at 2.32, 1 Al at 2.45, 1 Al at 2.48, 1 Al at 2.73", "height_over_the_clean_slab's_outermost_atom_A": 1.45, "most_displaced_atom_of_the_slab": "Al, by 0.58 Å", "adatom's_Hirshfeld_moment_muB": 1.02, "cell's_moment_muB": 1.02, "change_in_the_work_function_eV": 0.0, "adatom's_rough_share_of_the_motion_along_the_path": 0.36, "atoms_around_the_adatom_A": "Re 0.00 0.00 0.00; Al 1.27 -0.59 -1.86; Al -2.05 -0.30 -1.31; Al -0.64 2.02 -1.30; Al -0.43 -2.49 -1.02; Al 2.09 1.81 -1.07; Al -0.49 -1.24 -3.79; Al 0.94 1.23 -3.79; Al 2.48 -2.95 -1.44; Al 3.89 -0.49 -1.45"}, "saddle of the exchange": {"energy_over_the_lowest_site_eV": 0.1, "nearest_neighbours_A": "1 Al at 2.33, 1 Al at 2.41, 1 Al at 2.46, 1 Al at 2.73", "height_over_the_clean_slab's_outermost_atom_A": 1.42, "most_displaced_atom_of_the_slab": "Al, by 0.56 Å", "adatom's_Hirshfeld_moment_muB": 1.17, "cell's_moment_muB": 1.21, "change_in_the_work_function_eV": -0.03, "adatom's_rough_share_of_the_motion_along_the_path": 0.29, "atoms_around_the_adatom_A": "Re 0.00 0.00 0.00; Al -1.26 0.95 -1.72; Al 0.67 -1.88 -1.35; Al 1.99 0.61 -1.32; Al -2.02 -1.52 -1.02; Al 0.46 2.95 -1.15; Al 0.47 -0.11 -3.71; Al 3.49 -1.83 -1.42; Al -3.87 0.74 -1.43"}, "end of the exchange": {"energy_over_the_lowest_site_eV": -3.245, "nearest_neighbours_A": "1 Al at 2.46, 1 Al at 2.64, 2 Al at 2.65, 1 Al at 2.71, 1 Al at 2.72, 2 Al at 2.74, 1 Al at 2.84, 1 Al at 2.85", "height_over_the_clean_slab's_outermost_atom_A": -0.22, "most_displaced_atom_of_the_slab": "Al, by 2.24 Å, with its neighbours 1 Re at 2.46 Å", "place": "in the place of the atom that it pushed out", "adatom's_Hirshfeld_moment_muB": 0.0, "change_in_the_work_function_eV": 0.03, "atoms_around_the_adatom_A": "Re 0.00 0.00 0.00; Al -0.04 -1.06 2.22; Al 0.00 1.57 -2.12; Al 1.38 -0.85 -2.10; Al -1.38 -0.85 -2.10; Al 1.37 2.34 0.19; Al -1.37 2.34 0.19; Al 2.73 -0.04 0.19; Al -2.73 -0.04 0.19; Al 1.38 -2.47 0.18; Al -1.39 -2.48 0.18; Al 2.85 1.61 -2.13; Al -2.85 1.60 -2.13; Al 0.00 -3.35 -2.12"}, "other site 1": {"energy_over_the_lowest_site_eV": 0.276, "place": "0.6 Å from an fcc hollow (above no atom of the second layer)", "nearest_neighbours_A": "1 Al at 2.32, 2 Al at 2.47", "height_over_the_clean_slab's_outermost_atom_A": 1.45, "most_displaced_atom_of_the_slab": "Al, by 0.61 Å", "adatom's_Hirshfeld_moment_muB": 0.96, "cell's_moment_muB": 0.97, "change_in_the_work_function_eV": 0.01, "atoms_around_the_adatom_A": "Re 0.00 0.00 0.00; Al -1.20 -0.69 -1.87; Al 2.06 -0.37 -1.30; Al 0.71 1.98 -1.30; Al 0.47 -2.57 -0.99; Al -2.00 1.70 -0.99; Al 0.55 -1.33 -3.79; Al -0.88 1.15 -3.79; Al -2.42 -3.03 -1.44; Al -3.83 -0.58 -1.44"}, "rearranged structure": {"energy_over_the_lowest_site_eV": -3.058, "nearest_neighbours_A": "1 Al at 2.55, 1 Al at 2.58, 1 Al at 2.59, 1 Al at 2.62, 1 Al at 2.63, 2 Al at 2.73, 2 Al at 2.76", "height_over_the_clean_slab's_outermost_atom_A": -0.35, "most_displaced_atom_of_the_slab": "Al, by 2.53 Å, with its neighbours 1 Al at 2.59, 1 Re at 2.62, 1 Al at 2.66, 1 Al at 2.69, 1 Al at 2.73 Å", "adatom's_Hirshfeld_moment_muB": 0.0, "change_in_the_work_function_eV": 0.09, "atoms_around_the_adatom_A": "Re 0.00 0.00 0.00; Al -1.35 -0.82 -2.01; Al 0.06 1.62 -2.00; Al 1.44 -0.82 -2.00; Al 2.60 0.00 0.34; Al -2.61 0.00 0.33; Al -1.30 2.38 0.31; Al -1.31 -2.38 0.31; Al 1.35 -2.38 0.31; Al 1.38 2.37 0.32; Al -2.77 1.65 -2.01; Al 0.06 -3.31 -2.00; Al 2.93 1.64 -1.97"}}, "clean_surface": {"work_function_eV": {"r²SCAN+rVV10": 4.14, "PBEsol": 4.09, "RPBE": 3.94}}, "free_atom": {"moment_muB": {"r²SCAN+rVV10": 5.0, "PBEsol": 5.0, "RPBE": 5.0}}, "notes_on_the_results": {"doubts": ["The search met a structure in which the atom has gone beneath the surface, or displaced or reacted with its atoms, and which is 3.06 eV lower in r²SCAN+rVV10. So any barriers are those of a metastable adatom, and the barrier to that structure, which wasn't calculated, may be lower.", "The methods give the adatom unlike spins at its lowest site, with 1.2 μB in r²SCAN+rVV10, 0.0 μB in PBEsol and 0.0 μB in RPBE."]}, "run_times": ["r²SCAN+rVV10 relaxation of a bulk metal in our DFT code (1 atoms): 7 s on 8 vCPUs (AMD EPYC).", "r²SCAN+rVV10 relaxation of a clean slab in our DFT code (64 atoms): 74 s on 16 vCPUs (AMD EPYC).", "search for sites and paths on the learned potential PET-MAD-S v1.6.0 (65 atoms): 611 s on 8 vCPUs (AMD EPYC).", "r²SCAN+rVV10 single points that steer the search in our DFT code, 8 runs (65 atoms): 11 to 17 s each on one H100.", "search for sites and paths on the learned potential PET-MAD-S v1.6.0, corrected to the DFT points so far, 6 runs (65 atoms): 449 to 1,039 s each on 8 vCPUs (AMD EPYC, Intel Xeon).", "r²SCAN+rVV10 points that settle a minimum, and its search for lower states, in our DFT code, 5 runs (65 atoms): 28 to 39 s each on one H100.", "r²SCAN+rVV10 points that settle a saddle, and its search for lower states, in our DFT code, 4 runs (65 atoms): 34 to 59 s each on one H100.", "r²SCAN+rVV10 single point of a clean slab, with the search for lower states, in our DFT code (64 atoms): 85 s on 16 vCPUs (AMD EPYC).", "r²SCAN+rVV10 states of a free atom in our DFT code (1 atoms): 34 s on 8 vCPUs (AMD EPYC).", "PBEsol relaxation of a bulk metal in our DFT code (1 atoms): 5 s on 8 vCPUs (AMD EPYC).", "PBEsol relaxation of a clean slab in our DFT code, 2 runs (64 atoms): 7 to 40 s each on 16 vCPUs (AMD EPYC).", "PBEsol single point of a clean slab, with the search for lower states, in our DFT code (64 atoms): 60 s on 16 vCPUs (AMD EPYC).", "PBEsol states of a free atom in our DFT code (1 atoms): 11 s on 8 vCPUs (AMD EPYC).", "PBEsol points that settle a minimum, and its search for lower states, in our DFT code, 2 runs (65 atoms): 22 to 31 s each on one H100.", "PBEsol points that settle a saddle, and its search for lower states, in our DFT code, 3 runs (65 atoms): 26 to 35 s each on one H100.", "RPBE relaxation of a bulk metal in our DFT code (1 atoms): 6 s on 8 vCPUs (AMD EPYC).", "RPBE relaxation of a clean slab in our DFT code, 2 runs (64 atoms): 7 to 44 s each on 16 vCPUs (AMD EPYC).", "RPBE single point of a clean slab, with the search for lower states, in our DFT code (64 atoms): 57 s on 16 vCPUs (AMD EPYC).", "RPBE states of a free atom in our DFT code (1 atoms): 10 s on 8 vCPUs (AMD EPYC).", "RPBE points that settle a minimum, and its search for lower states, in our DFT code, 2 runs (65 atoms): 24 to 37 s each on one H100.", "RPBE points that settle a saddle, and its search for lower states, in our DFT code, 3 runs (65 atoms): 28 to 37 s each on one H100."]}